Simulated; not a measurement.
{"what": "The least recoil energy that knocks AlCl₂ off a surface, as in sputtering and in the ion step of plasma atomic layer etching", "surface": "bare Al(100), then modified (added Cl: 16 in the cell, or 12.6 per nm²)", "kick": "It's given to the group AlCl₂, led by its Al, along the outward normal. All its atoms get the same velocity, whereas a real collision usually hits one. Of a recoil of the Al alone, only 28% would be the motion of the group as a whole, so its threshold could be quite different.", "series": "Other records change the material, its ending, the modifier, its coverage, the kicked atoms or the angle.", "method": "Born–Oppenheimer molecular dynamics in plane-wave PAW DFT, with r²SCAN in VASP, a cutoff of 400 eV and no dipole correction. It has a shifted 2×2 mesh, Gaussian smearing of 0.2 eV, whose free energy it follows, and the PAW files Al and Cl.", "search": "The kicked atoms are given one common velocity, and the rest start still, at 0 K. Velocity Verlet moves them on VASP's forces, with no thermostat and a time step that keeps each move under about 0.1 Å. As bonds stretch, the electrons are solved again from spin-polarised starts, and a lower state is taken. A trial near the threshold then goes back to about where that state became the lower. The energy that it still gains is added to the outward motion of the kicked atoms and their ligands. A trial ends once the leading atom has turned back, or has come clear, with whatever it carries, by 2.5 Å more than the covalent radii's sum and at least 4 Å, or by 0.8 Å less once it's over the whole slab and pulled by under 0.2 eV/Å. One that does neither in 1.6 ps or 700 steps, or that nears the slab's next image, counts as not leaving. One that is clear counts as leaving if it has energy to spare. That is its kinetic energy along the normal, less the binding that remains and the numerical drift of the total energy, of which a hot molecule, or one with atoms that weren't kicked, is charged only its rise's share. The binding comes from the slab and the fragment calculated apart, each neutral and as it stands. Kicks are tried until one that takes it off and one that doesn't lie within 6%. That assumes that a stronger kick never does less, which can fail where the atom runs into others or can take them with it. Where that seemed likely, a weaker kick was tried too.", "limits": "This is one site and one direction, and counts only the first flight. What leaves is taken to be neutral, and the electrons stay in their lowest state that was found. Their total spin is free to change, which a real flight may be too quick for, and would then cost more. There are no vibrations, which would spread the threshold, and no spin–orbit coupling, which would lower it for a heavy open-shell atom. It isn't the ion energy at which sputtering begins, since an ion passes on only part of its energy, and that has to be turned outwards.", "check_against_measurements": "Three thresholds in r²SCAN were checked against electron-beam damage. A threshold's largest part is the energy to free an atom, which was checked by 24 elements' cohesive energies, without zero-point or spin–orbit terms. In r²SCAN those are a mean of 0.36 eV (6%) off, and the differences between elements 0.51 eV (25%), of which 94% have the right sign. The three thresholds meet the marks that were set beforehand, but those differences miss theirs, of 20%, so a comparison between elemental solids is rough. Al's own cohesive energy is 3.61 eV, 6.5% over the measured one (Kittel, 2005). Its bonds to other elements weren't checked.", "slab": "Al₈₀Cl₁₆, over 127 Å². The slab was cut from the bulk crystal, with 5 atomic layers. The lowest 2 are held at the bulk's places. The modified layer is the lowest, in r²SCAN+rVV10 in our DFT code, of those that learned potentials proposed after 30,596 trial structures. A plasma leaves a layer that is less ordered, and often thicker. Its lattice is r²SCAN+rVV10's, from our DFT code. Its free atoms were relaxed in r²SCAN in VASP, to a largest force of 0.04 eV/Å.", "threshold_in_r²SCAN": {"eV": 3.24, "between_eV": [3.186, 3.299], "found": "as the middle of those two kicks, to within 1.7%", "the_Al_leaves_just_above_it_as": "AlCl₃"}, "the_kicked_atoms": {"about": "In r²SCAN, before the kick. Bonds are judged by distance, up to 1.25 times the covalent radii's sum, but none is counted between a compound's cations, and only one for an H on a non-metal. Bader's charges scatter by about 0.1 e between like atoms.", "kicked_mass_Da": 97.9, "depth_of_the_Al_under_the_highest_atom_Å": 1.7, "bonds_to_the_rest_Å": {"Al–Cl": [2.24, 2.27]}, "bonds_within_the_group_Å": {"Al–Cl": [2.06, 2.09]}, "Bader_charges_e": {"the_kicked_Al": 2.37, "the_whole_group": 0.81, "mean_of_the_atoms_that_hold_it": {"Cl": -0.84}}}, "frozen_removal_energy": {"about": "The energy to take the kicked atoms far away with every atom frozen, theirs and the slab's, as single points on the r²SCAN structure. The slab and the free atoms are each neutral, and each the lowest that a few starting spins led to. The other methods start from r²SCAN's electronic states, and only rVV10 has long-range dispersion. Nothing relaxes, so it's more than a desorption energy.", "eV": {"r²SCAN": 2.96, "r²SCAN+rVV10": 3.33, "PBEsol": 2.92, "RPBE": 2.0}, "the_methods": "agree that it costs energy", "spread_eV": 1.33, "spread_%_of_r²SCAN's": 44.9, "moments_in_r²SCAN_μB": {"free AlCl₂": 1, "the slab that is left": 0.0}}, "trials_in_r²SCAN": [{"kick_eV": 3.02, "outcome": "the Al turned back", "after_fs": 388, "steps_calculated": 102, "highest_rise_of_the_group's_centre_Å": 2.35, "drift_of_the_total_energy_%_of_the_kick": -2.9}, {"kick_eV": 3.186, "outcome": "the Al turned back", "after_fs": 281, "steps_calculated": 75, "highest_rise_of_the_group's_centre_Å": 2.2, "drift_of_the_total_energy_%_of_the_kick": -2.0}, {"kick_eV": 3.299, "outcome": "AlCl₃ leaves", "after_fs": 603, "steps_calculated": 158, "highest_rise_of_the_group's_centre_Å": 4.23, "kinetic_energy_along_the_normal_eV": 0.1, "binding_that_remains_eV": 0.06, "spare_eV": 0.05, "drift_of_the_total_energy_%_of_the_kick": -1.0}, {"kick_eV": 3.417, "outcome": "AlCl₃ leaves", "after_fs": 435, "steps_calculated": 115, "highest_rise_of_the_group's_centre_Å": 4.48, "kinetic_energy_along_the_normal_eV": 0.34, "binding_that_remains_eV": 0.05, "spare_eV": 0.3, "drift_of_the_total_energy_%_of_the_kick": -1.0}, {"kick_eV": 3.665, "outcome": "AlCl₃ leaves", "after_fs": 362, "steps_calculated": 97, "highest_rise_of_the_group's_centre_Å": 4.88, "kinetic_energy_along_the_normal_eV": 0.68, "binding_that_remains_eV": 0.03, "spare_eV": 0.66, "drift_of_the_total_energy_%_of_the_kick": -0.6}, {"kick_eV": 4.448, "outcome": "AlCl₃ leaves", "after_fs": 277, "steps_calculated": 78, "highest_rise_of_the_group's_centre_Å": 5.22, "kinetic_energy_along_the_normal_eV": 1.55, "binding_that_remains_eV": 0.07, "spare_eV": 1.5, "drift_of_the_total_energy_%_of_the_kick": -0.3}], "the_slowest_flight_that_left": {"about": "In r²SCAN, after the kick of 3.299 eV. The rise, the kinetic energy and the pull are along the normal, for the centre of mass of the kicked atoms with any ligands that hung on them, less any that have broken away. Their moment is that within the PAW spheres, which hold only part of it.", "columns": ["fs", "rise_Å", "kinetic_energy_eV", "the_cell's_potential_energy_eV", "pull_back_eV_per_Å", "moment_μB"], "rows": [[22.16, 0.55, 2.73, 0.49, 1.58, 0.0], [43.49, 1.0, 1.93, 1.02, 1.83, 0.0], [73.56, 1.51, 1.04, 1.52, 1.56, 0.0], [116.41, 2.01, 0.48, 1.88, 1.01, 0.0], [194.33, 2.51, 0.15, 2.34, -0.29, 0.0], [303.41, 3.02, 0.12, 2.3, -0.22, 0.0], [416.39, 3.5, 0.08, 2.08, -0.5, 0.0], [529.37, 4.0, 0.11, 2.08, 0.54, 0.0]], "hardest_pull_eV_per_Å": 1.83, "at_a_rise_of_Å": 1.14, "as_AlCl₃_comes_clear": {"angle_from_the_normal_deg": 50, "kinetic_energy_of_its_sideways_motion_eV": 0.14, "kinetic_energy_of_its_rotation_and_vibration_eV": 0.26, "kinetic_energy_of_the_slab_eV": 0.54, "largest_move_of_an_atom_of_the_slab_Å": 1.86}}, "tests_of_the_method": {"The frozen removal energy in r²SCAN on a Γ-centred 3×3 mesh": {"eV": 2.92, "difference_eV": -0.04, "difference_%": -1.3}}, "structure": {"about": "In Å, with atoms counted from 0.", "cell": [[11.281, 0.0, 0.0], [0.0, 11.281, 0.0], [0.0, 0.0, 27.3]], "symbols": ["Al", "Al", "Al", "Al", "Al", "Al", "Al", "Al", "Al", "Al", "Al", "Al", "Al", "Al", "Al", "Al", "Al", "Al", "Al", "Al", "Al", "Al", "Al", "Al", "Al", "Al", "Al", "Al", "Al", "Al", "Al", "Al", "Al", "Al", "Al", "Al", "Al", "Al", "Al", "Al", "Al", "Al", "Al", "Al", "Al", "Al", "Al", "Al", "Al", "Al", "Al", "Al", "Al", "Al", "Al", "Al", "Al", "Al", "Al", "Al", "Al", "Al", "Al", "Al", "Al", "Al", "Al", "Al", "Al", "Al", "Al", "Al", "Al", "Al", "Al", "Al", "Al", "Al", "Al", "Al", "Cl", "Cl", "Cl", "Cl", "Cl", "Cl", "Cl", "Cl", "Cl", "Cl", "Cl", "Cl", "Cl", "Cl", "Cl", "Cl"], "positions": [[1.41, 1.41, 2.0], [1.41, 4.23, 2.0], [1.41, 7.051, 2.0], [1.41, 9.871, 2.0], [4.23, 1.41, 2.0], [4.23, 4.23, 2.0], [4.23, 7.051, 2.0], [4.23, 9.871, 2.0], [7.051, 1.41, 2.0], [7.051, 4.23, 2.0], [7.051, 7.051, 2.0], [7.051, 9.871, 2.0], [9.871, 1.41, 2.0], [9.871, 4.23, 2.0], [9.871, 7.051, 2.0], [9.871, 9.871, 2.0], [2.82, 2.82, 3.994], [2.82, 5.64, 3.994], [2.82, 8.461, 3.994], [2.82, 0.0, 3.994], [5.64, 2.82, 3.994], [5.64, 5.64, 3.994], [5.64, 8.461, 3.994], [5.64, 0.0, 3.994], [8.461, 2.82, 3.994], [8.461, 5.64, 3.994], [8.461, 8.461, 3.994], [8.461, 0.0, 3.994], [0.0, 2.82, 3.994], [0.0, 5.64, 3.994], [0.0, 8.461, 3.994], [0.0, 0.0, 3.994], [4.221, 4.232, 6.059], [4.228, 7.038, 6.073], [7.092, 4.239, 6.096], [7.091, 7.04, 6.109], [9.875, 4.235, 6.067], [9.876, 7.043, 6.078], [1.403, 4.234, 6.112], [1.381, 7.036, 6.086], [5.584, 5.632, 8.046], [5.68, 8.452, 8.116], [8.515, 5.617, 8.159], [8.472, 8.473, 8.144], [-0.002, 5.627, 8.117], [-0.055, 8.452, 8.135], [2.78, 5.622, 8.144], [2.86, 8.458, 7.997], [5.562, 5.57, 11.714], [7.039, 12.771, 9.987], [7.063, 7.032, 10.058], [7.544, 13.418, 13.6], [4.153, 7.087, 10.121], [1.434, 9.806, 10.021], [0.503, 12.262, 13.759], [4.314, 9.784, 10.001], [4.236, 9.865, 6.06], [4.232, 12.68, 6.075], [7.058, 9.877, 6.114], [7.084, 12.683, 6.092], [9.869, 9.875, 6.068], [9.872, 12.682, 6.09], [1.371, 9.87, 6.096], [1.377, 12.678, 6.115], [5.674, 11.263, 8.132], [5.599, 14.125, 7.987], [8.467, 11.279, 8.134], [8.531, 14.12, 8.136], [-0.048, 11.234, 8.166], [0.0, 14.102, 8.154], [2.878, 11.26, 8.044], [2.786, 14.106, 8.129], [2.958, 11.172, 11.641], [7.043, 15.499, 10.016], [4.275, 12.765, 10.078], [7.106, 19.436, 13.746], [1.397, 12.628, 10.054], [1.396, 18.365, 10.041], [1.46, 17.483, 13.681], [4.188, 15.467, 10.023], [7.981, 11.947, 11.889], [8.326, 19.29, 11.895], [0.226, 13.405, 15.456], [0.289, 13.562, 11.946], [0.091, 17.33, 15.24], [0.189, 17.444, 11.772], [8.309, 19.493, 15.424], [2.697, 11.688, 13.797], [5.481, 13.879, 13.425], [2.556, 8.008, 13.531], [5.978, 17.47, 13.841], [-0.474, 10.457, 13.349], [2.758, 15.818, 13.414], [5.689, 9.671, 13.445], [8.052, 12.351, 15.313], [8.695, 15.128, 13.084]], "held_atoms": [0, 1, 2, 3, 4, 5, 6, 7, 8, 9, 10, 11, 12, 13, 14, 15, 16, 17, 18, 19, 20, 21, 22, 23, 24, 25, 26, 27, 28, 29, 30, 31], "kicked_atoms": [54, 82, 91], "direction_of_the_kick": [0, 0, 1], "moves_of_over_0.2_Å_by_the_end_of_the_trial_at_3.299_eV": {"Al 49": [-0.04, -0.25, -0.03], "Al 51": [0.49, -0.02, -0.23], "Al 54": [2.69, 0.03, 4.27], "Al 55": [-0.18, 0.04, 0.1], "Al 69": [-0.02, 0.06, 0.19], "Al 72": [-0.11, -0.09, 0.54], "Al 73": [0.08, -0.2, 0.06], "Al 74": [-0.08, -0.22, 0.17], "Al 75": [-0.11, -0.19, -0.03], "Al 76": [0.0, -0.16, 0.33], "Al 78": [-0.12, -0.5, -0.23], "Al 79": [0.09, -0.22, 0.02], "Cl 80": [0.08, -0.24, 0.02], "Cl 82": [3.48, 0.74, 1.8], "Cl 83": [-0.14, 0.56, -0.88], "Cl 84": [-0.22, -0.71, -0.35], "Cl 85": [-0.1, -0.02, -0.2], "Cl 87": [0.18, -0.64, 2.57], "Cl 88": [0.52, -0.42, 0.45], "Cl 89": [-0.1, -0.51, 0.01], "Cl 90": [0.01, -0.26, -0.11], "Cl 91": [3.96, 1.11, 6.62], "Cl 92": [-0.07, -0.46, -0.28], "Cl 93": [-0.19, -0.27, 0.03], "Cl 94": [1.58, 0.77, -0.63], "Cl 95": [-0.2, 0.07, -0.9]}}, "run_times": ["r²SCAN relaxation in VASP (96 atoms): 5,162 s on 32 vCPUs (Intel Xeon).", "single point in VASP (r²SCAN), 8 runs (92 to 96 atoms): 509 to 1,473 s each on 32 vCPUs (AMD EPYC, Intel Xeon).", "single points of a free atom or molecule in VASP, in several spin states (r²SCAN), 5 runs (3 to 4 atoms): 36 to 131 s each on 16 vCPUs (AMD EPYC).", "a leg of a r²SCAN trajectory in VASP, 12 runs (96 atoms): 393 to 9,218 s each on 32 vCPUs (AMD EPYC).", "single points in VASP (r²SCAN, r²SCAN+rVV10, PBEsol, RPBE), 2 runs (93 to 96 atoms): 620 to 1,329 s each on 32 vCPUs (AMD EPYC, Intel Xeon).", "single points of a free atom or molecule in VASP, in several spin states (r²SCAN, r²SCAN+rVV10, PBEsol, RPBE) (3 atoms): 72 s on 16 vCPUs (AMD EPYC).", "r²SCAN single point in VASP, with Bader's charges by critic2 (96 atoms): 485 s on 32 vCPUs (Intel Xeon)."]}